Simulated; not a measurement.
{"material": "amorphous Al₉₃Ba₇ oxide", "family": "amorphous high-κ oxides", "design": {"base": "Al", "second": "Ba", "second_percent": 7, "third": null, "third_percent": 0, "fourth": null, "fourth_percent": 0, "nitrogen": 0}, "nominal_atomic_percent": {"Al": 37.73, "Ba": 2.84, "O": 59.43}, "method": "One cell of this glass, which learned potentials quenched from the melt and DFT then relaxed. One cell's values scatter about the glass's. Springs kept the hot anions from pairing. So fast a quench leaves more disorder than a real glass has, and the composition may really crystallise or unmix. VASP then calculated the cells in r²SCAN+rVV10 at one k-point, without spin. A cell counts as relaxed if no force is over 0.15 eV/Å. A learned potential proposes how the ions follow a strain or a field, and directions in which it slides are pinned. That can leave one cell's modulus a fifth too high. The moduli are Voigt's averages, an upper bound. Neighbours are counted within 1.32 times the cation's usual distance to its three nearest anions, and their means are over the cations. The mean bond length averages each kind of bond's median. The formation energy is from the elements' crystals and molecules, whose runs had their own cutoff and k-meshes, with no correction. The electrons' responses are plain r²SCAN's. The spectrum is of independent electrons on a finer mesh, with the empty bands raised by HSE06's shift. Tauc's line is fitted where α is 30,000 to 200,000 per cm, and no gap is given where it ends well below the cells' lowest transitions. The index is at 633 nm, from ε∞ in a finite field, with that spectrum's dispersion.", "check_against_measurements": {"summary": "Against measurements on dense films and bulk glasses of oxides and oxynitrides, this method's mean error, and its root-mean-square error in a change, were: density 1% low and 5% (45 cases); Young's modulus 18% low and 21% (29 cases); index 1% high and 3% (34 cases); dielectric constant κ 3% low and 37% (76 cases); Tauc gap 13% low and 23% (31 cases, and 1 with no value). Over amorphous materials of all sorts, they were 1% high and 2% for 50 bond lengths, and 1% high and 13% for 53 coordination numbers. No formation energy or thermal conductivity was compared.", "properties": {"density": {"bar": "met", "least_change_taken_as_resolved": "12%"}, "Young's modulus": {"bar": "missed, with an error in a change of 21% (23% among films), against a bar of 11% and 64% for predicting no change", "least_change_taken_as_resolved": "26%"}, "refractive index": {"bar": "missed, with an error in a change of 4.1% among films, against a bar of 3.5% and 19% for predicting no change", "least_change_taken_as_resolved": "7%"}, "dielectric constant κ": {"bar": "missed, with an error in a change of 37% (45% among films), against a bar of 15% and 90% for predicting no change", "least_change_taken_as_resolved": "57%"}, "Tauc gap": {"bar": "missed, with an error in a change of 23%, against a bar of 9% and 39% for predicting no change", "least_change_taken_as_resolved": "26%"}, "mean bond length": {"bar": "missed, with an error in a change of 2.7% among films, against a bar of 2% and 22% for predicting no change", "least_change_taken_as_resolved": "4%"}, "mean coordination number": {"bar": "missed, with an error in a change of 13% (15% among films), against a bar of 10% and 69% for predicting no change", "least_change_taken_as_resolved": "17%"}}}, "atoms_in_the_cell": {"Al": 38, "Ba": 3, "O": 60}, "density_g_per_cm3": 3.359, "youngs_modulus_gpa": 130.138, "mean_coordination": 4.683, "mean_bond_length_angstrom": 1.918, "formation_energy_ev_per_atom": -3.231, "static_dielectric_constant": 7.719, "refractive_index": 1.676, "tauc_gap_ev": 5.487, "bulk_modulus_gpa": 99.095, "shear_modulus_gpa": 50.79, "electronic_dielectric_constant": 2.765, "hse06_gap_between_levels_at_gamma_ev": 4.822, "failures": [], "structure_from_the_learned_potential": {"cubic_cell_side_angstrom": 10.604, "positions_angstrom": {"Al": [[0.695, 5.455, 9.407], [4.941, 10.593, 2.328], [3.763, 9.782, 7.305], [4.412, 0.836, 9.741], [7.627, 10.105, 3.469], [10.556, 4.264, 5.025], [0.291, 7.237, 4.174], [3.207, 7.795, 5.611], [8.887, 9.236, 6.244], [6.268, 0.726, 6.096], [6.436, 7.741, 1.96], [9.723, 1.602, 0.111], [5.59, 4.65, 0.903], [3.521, 1.974, 6.668], [7.511, 3.46, 4.864], [5.909, 8.461, 4.981], [3.278, 8.264, 2.797], [9.101, 9.212, 0.896], [7.098, 6.269, 6.703], [2.966, 4.684, 6.021], [6.466, 2.155, 2.241], [6.905, 2.377, 9.76], [3.778, 3.024, 3.421], [2.015, 2.765, 10.035], [5.356, 6.173, 9.411], [0.917, 3.054, 2.21], [9.215, 1.366, 6.217], [1.044, 7.567, 1.047], [8.207, 4.64, 9.192], [0.853, 9.627, 5.368], [2.887, 5.251, 0.982], [10.003, 0.623, 3.196], [5.871, 3.969, 7.018], [2.564, 0.804, 3.801], [0.884, 2.8, 7.519], [4.436, 5.757, 3.264], [9.922, 6.668, 7.18], [3.983, 8.948, 0.159]], "Ba": [[8.859, 5.387, 1.758], [0.693, 9.886, 8.821], [7.16, 9.18, 9.016]], "O": [[0.926, 0.236, 4.044], [3.093, 6.465, 2.333], [9.676, 5.172, 10.004], [0.269, 4.198, 3.322], [10.185, 1.865, 1.933], [8.552, 2.82, 10.208], [0.723, 6.51, 8.076], [3.614, 2.316, 9.673], [9.207, 9.835, 2.524], [4.264, 5.229, 10.422], [7.701, 8.137, 0.836], [6.897, 3.529, 8.41], [6.761, 0.379, 2.175], [4.512, 7.418, 4.218], [8.977, 0.034, 10.449], [1.375, 3.898, 8.825], [7.322, 3.338, 3.158], [1.65, 6.215, 0.095], [4.682, 8.608, 6.382], [6.776, 4.896, 5.637], [1.761, 3.819, 0.868], [1.913, 8.098, 4.279], [4.335, 0.052, 0.681], [3.821, 4.528, 4.447], [0.766, 1.565, 10.168], [6.188, 2.97, 0.7], [5.032, 7.815, 9.869], [6.118, 0.913, 9.34], [6.462, 2.455, 5.905], [4.924, 8.645, 1.856], [1.344, 3.827, 6.052], [3.537, 10.036, 3.359], [3.347, 1.887, 4.936], [7.055, 8.359, 3.496], [8.474, 5.707, 7.663], [7.821, 0.122, 6.764], [5.983, 6.003, 2.197], [2.268, 9.319, 6.443], [10.284, 10.505, 6.384], [9.875, 2.228, 7.586], [4.896, 1.754, 2.902], [4.115, 3.622, 6.948], [9.189, 3.156, 5.308], [2.305, 2.183, 2.76], [10.45, 8.425, 0.179], [10.267, 6.019, 5.384], [4.693, 0.658, 6.959], [6.185, 10.249, 4.709], [4.219, 4.238, 2.093], [5.709, 5.827, 7.718], [0.149, 7.02, 2.482], [6.829, 5.406, 10.255], [8.701, 0.734, 4.41], [2.061, 1.503, 7.432], [7.267, 7.907, 6.072], [10.034, 8.567, 4.964], [3.612, 9.9, 9.054], [9.338, 8.286, 7.61], [2.477, 8.635, 1.139], [2.865, 6.322, 6.335]]}}, "structure_relaxed_by_dft": {"cubic_cell_side_angstrom": 10.583, "positions_angstrom": {"Al": [[0.702, 5.454, 9.38], [4.933, 10.562, 2.337], [3.757, 9.753, 7.296], [4.405, 0.834, 9.729], [7.614, 10.08, 3.454], [10.535, 4.262, 5.019], [0.283, 7.221, 4.163], [3.201, 7.776, 5.6], [8.86, 9.217, 6.238], [6.244, 0.724, 6.075], [6.425, 7.718, 1.952], [9.702, 1.602, 0.118], [5.582, 4.634, 0.894], [3.51, 1.963, 6.666], [7.491, 3.455, 4.84], [5.899, 8.446, 4.964], [3.267, 8.241, 2.797], [9.087, 9.189, 0.89], [7.086, 6.264, 6.677], [2.96, 4.671, 6.022], [6.456, 2.143, 2.221], [6.899, 2.366, 9.728], [3.777, 3.014, 3.423], [2.012, 2.761, 10.016], [5.339, 6.162, 9.387], [0.923, 3.05, 2.207], [9.177, 1.362, 6.208], [1.036, 7.549, 1.044], [8.193, 4.631, 9.16], [0.843, 9.609, 5.362], [2.887, 5.242, 0.981], [9.981, 0.629, 3.194], [5.861, 3.967, 6.998], [2.559, 0.8, 3.8], [0.867, 2.794, 7.505], [4.434, 5.739, 3.262], [9.906, 6.668, 7.17], [3.971, 8.932, 0.168]], "Ba": [[8.844, 5.345, 1.749], [0.701, 9.869, 8.805], [7.149, 9.158, 9.007]], "O": [[0.92, 0.234, 4.037], [3.091, 6.448, 2.33], [9.66, 5.173, 9.971], [0.297, 4.203, 3.323], [10.157, 1.874, 1.934], [8.539, 2.823, 10.194], [0.738, 6.515, 8.054], [3.609, 2.312, 9.645], [9.196, 9.818, 2.513], [4.252, 5.213, 10.393], [7.692, 8.114, 0.835], [6.892, 3.515, 8.379], [6.751, 0.369, 2.153], [4.503, 7.402, 4.208], [8.959, 0.036, 10.427], [1.368, 3.892, 8.807], [7.302, 3.338, 3.134], [1.654, 6.206, 0.092], [4.677, 8.591, 6.364], [6.761, 4.894, 5.607], [1.76, 3.816, 0.868], [1.908, 8.072, 4.268], [4.318, 0.059, 0.691], [3.81, 4.518, 4.444], [0.766, 1.561, 10.158], [6.166, 2.953, 0.683], [5.023, 7.802, 9.861], [6.108, 0.901, 9.319], [6.45, 2.451, 5.885], [4.916, 8.627, 1.858], [1.339, 3.818, 6.045], [3.529, 10.007, 3.363], [3.338, 1.882, 4.935], [7.044, 8.337, 3.487], [8.462, 5.694, 7.634], [7.79, 0.117, 6.748], [5.969, 5.988, 2.192], [2.264, 9.297, 6.427], [10.257, 10.492, 6.376], [9.832, 2.24, 7.57], [4.897, 1.745, 2.908], [4.109, 3.611, 6.939], [9.168, 3.152, 5.286], [2.306, 2.174, 2.752], [10.428, 8.402, 0.162], [10.241, 6.009, 5.379], [4.683, 0.651, 6.951], [6.161, 10.233, 4.681], [4.213, 4.226, 2.089], [5.703, 5.814, 7.696], [0.133, 7.01, 2.47], [6.811, 5.392, 10.226], [8.675, 0.729, 4.405], [2.042, 1.5, 7.423], [7.258, 7.905, 6.06], [10.009, 8.546, 4.962], [3.604, 9.874, 9.044], [9.315, 8.278, 7.613], [2.462, 8.623, 1.147], [2.869, 6.307, 6.338]]}}, "run_times": ["melt and quench on the learned potential PET-MAD-S 1.6 (with VASP's single points, to correct its pressure), 6 runs (99 to 101 atoms): 2,718 to 7,644 s each on 4 vCPUs (AMD EPYC, Intel Xeon).", "r²SCAN+rVV10 relaxation in VASP, 6 runs (99 to 101 atoms): 227 to 1,222 s each on 16 vCPUs (AMD EPYC).", "r²SCAN response to a field in VASP, 4 runs (101 atoms): 559 to 1,292 s each on 16 vCPUs (AMD EPYC, Intel Xeon).", "r²SCAN+rVV10 force constants in VASP, 4 runs (101 atoms): 416 to 613 s each on 16 vCPUs (AMD EPYC, Intel Xeon).", "r²SCAN+rVV10 elastic constants in VASP, 6 runs (99 to 101 atoms): 611 to 1,339 s each on 16 vCPUs (AMD EPYC).", "HSE06 levels in VASP, 4 runs (101 atoms): 153 to 743 s each on 16 vCPUs (AMD EPYC).", "r²SCAN optical spectrum in VASP, 4 runs (101 atoms): 350 to 840 s each on 16 vCPUs (AMD EPYC, Intel Xeon)."]}